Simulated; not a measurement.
{"title": "The binding of H–S pairs in Al", "host": {"structure": "face-centred cubic", "space_group": "Fm-3m (225)", "sites_in_the_supercell": 108, "its_shortest_side_Å": 12.0}, "method": "Plane-wave PAW DFT in VASP 6.6.1, at 0 K and with no zero-point energy, in one periodic supercell of the ideal crystal. The learned potential PET-MAD proposed starts, and r²SCAN relaxed them. PBEsol and RPBE are single points on those structures, scaled to each one's own volume, and might themselves prefer others. r²SCAN is corrected to a denser k-mesh, on which the other two ran self-consistently. All three share r²SCAN's correction for elastic images. Relaxations were at a fixed lattice, at 420 eV on a 2×2×2 shifted mesh. The pairs' began shaken, and any symmetry that they nearly ended with was then made exact. The guests' values are from final single points at 500 eV, on a 4×4×4 shifted mesh in r²SCAN, with Gaussian smearing of 0.2 eV extrapolated to none. The denser mesh is 6×6×6 shifted, with r²SCAN's density held, so VASP warns of its stress and forces, which aren't used. The potential relaxed 56 placings of the pair, and r²SCAN 3 of those: the nearest few, and the potential's lowest. So a lower form, or a bound one further apart, can have been missed. Sites are compared without the correction for images, with a replaced atom going to the bulk. No run with a guest had spin.", "definitions": "A binding energy is the total energy of the two lone guests' cells, less that of the pair's cell and the perfect one, so it's positive where they attract. It's corrected for each cell's elastic energy with its periodic images, by point dipoles in an anisotropic continuum, from r²SCAN's stresses and stiffness in all three methods. Each guest is on the site that r²SCAN found lowest for it alone, of those listed as tried, and may shift in a pair. Only the lowest place of each sort is given, and another, such as a second kind of void, can lie within 0.03 eV. The host lacks only the atoms that the guests replace. No further vacancy, antisite or third guest takes part, and nothing precipitates, though any of those may lie far lower. Spins are collinear, with no spin–orbit coupling. A relaxation volume is that by which the free crystal would swell, and a moment is that in the atom's own sphere. A guest's neighbours are the host's atoms up to 0.35 Å beyond its nearest. A lone guest's offset of under 0.1 Å from its site may only be left from a shaken start.", "lab_check": "Pairs of a substitutional and an interstitial guest missed our mark against measurements. For O with Ti, V and Ta in Nb, r²SCAN binds too weakly by 0.19, 0.14 and 0.24 eV (27, 25 and 80%), so its mean error is 37% of their mean binding, where the mark was 30%. The signs and the order are right. Those measurements (Lauf and Altstetter, Acta Metall. 27, 1979) rest on a model of trapping in alloys of a few per cent. No other host, and no interstitial but O, was checked.", "known_errors": "The cell's size is probably the largest error. Going from 108 to 256 atoms moved r²SCAN's binding energy of the closest pair by 0.004 eV (2%) for Al–Al in Cu and 0.005 (10%) for Cu–Cu in Al, but by 0.08 (48%) for Ti–O in Al, whose greatest fell by 0.06 (60%). So one of under about 0.1 eV may be the cell's, even where the methods agree. Relaxing at the coarser settings can leave 0.02 eV, which is 20% of a weak binding of 0.1 eV. In five cases, denser meshes moved r²SCAN's by up to 0.024 eV (at most 14% of a case's largest), and the other two methods', with the shared correction, by up to 0.04 (at most 42%). In two, a higher cutoff with harder datasets moved them by up to 0.008 eV (5%). Those tests moved a lone guest's relaxation volume by up to 1.3 Å³ (20%). A harder search with the same potential, from another seed, found no lower pair in 6 of 6 cases. All these tests were in Al or Cu, but for one of the self-consistent mesh in Mo. Halving the smearing moves a binding energy by 0.005 eV on average (5% of a weak one), and by up to 0.025. No second code has repeated these values.", "host's_volume_per_atom_Å³": {"r²SCAN": 15.85, "PBEsol": 16.19, "RPBE": 16.76}, "lone_guests_in_r²SCAN": {"H": {"site": "between the sites", "other_sites_tried_eV_above_it": {"off-centre in a vacancy of Al": 0.38}, "neighbours_Å": "4 Al at 1.85", "Bader_charge": -1.17, "relaxation_volume_Å³": 4.2, "principal_elastic_dipoles_eV": [2.4, 2.4, 2.4]}, "S": {"site": "off-centre in a vacancy of Al", "other_sites_tried_eV_above_it": {"between the sites": 1.25}, "neighbours_Å": "1 Al at 2.38, 2 Al at 2.41", "off_its_site_Å": 0.68, "Bader_charge": -1.78, "principal_elastic_dipoles_eV": [1.6, 4.2, 4.3]}}, "pairs": [{"distance_Å": 2.52, "binding_energy_eV": {"r²SCAN": 0.415, "PBEsol": 0.303, "RPBE": 0.334}, "of_which_the_corrections_eV": {"for_images": 0.007, "r²SCAN's_to_the_densest_mesh": -0.031}, "r²SCAN": {"shared_neighbours": 0, "change_in_relaxation_volume_Å³": 0.4, "host's_largest_move_Å": 0.14, "H": {"neighbours_Å": "3 Al at 1.81", "Bader_charge": -0.98}, "S": {"neighbours_Å": "3 Al at 2.36", "off_its_site_Å": 0.78, "Bader_charge": -1.77}}}, {"distance_Å": 2.65, "binding_energy_eV": {"r²SCAN": 0.156, "PBEsol": 0.116, "RPBE": 0.124}, "of_which_the_corrections_eV": {"for_images": 0.006, "r²SCAN's_to_the_densest_mesh": -0.019}, "r²SCAN": {"shared_neighbours": 2, "change_in_relaxation_volume_Å³": 0.2, "host's_largest_move_Å": 0.19, "H": {"neighbours_Å": "1 Al at 1.83, 1 Al at 1.84, 2 Al at 1.88", "Bader_charge": -1.12}, "S": {"neighbours_Å": "2 Al at 2.39, 1 Al at 2.43", "off_its_site_Å": 0.71, "Bader_charge": -1.74}}}, {"distance_Å": 4.4, "binding_energy_eV": {"r²SCAN": 0.018, "PBEsol": 0.021, "RPBE": 0.012}, "of_which_the_corrections_eV": {"for_images": 0.004, "r²SCAN's_to_the_densest_mesh": -0.016}, "r²SCAN": {"shared_neighbours": 1, "change_in_relaxation_volume_Å³": -0.5, "host's_largest_move_Å": 0.14, "H": {"neighbours_Å": "1 Al at 1.84, 2 Al at 1.85, 1 Al at 1.86", "Bader_charge": -1.16}, "S": {"neighbours_Å": "1 Al at 2.38, 1 Al at 2.44, 1 Al at 2.45, 1 Al at 2.73", "off_its_site_Å": 0.67, "Bader_charge": -1.8}}}], "greatest_binding_energy_of_these_eV": {"r²SCAN": 0.415, "PBEsol": 0.303, "RPBE": 0.334}, "the_methods'_agreement": {"the_closest_form": "attracts in r²SCAN, PBEsol and RPBE", "each_method's_lowest_form": "attracts in r²SCAN, PBEsol and RPBE", "methods_that_prefer_another_form_than_r²SCAN's_by_over_0.02_eV": "none"}, "pairing_constant": {"about": "The number of pairs over the product of the lone guests' numbers, all three counted per host atom, in a dilute solution at equilibrium. It's summed over the listed forms that bind, each by its number of orientations, and has no vibrational or magnetic entropy, so it's good only to an order of magnitude at best. It's less sure where a lone guest rattles on its site, as F does in Cu, whose 24 orientations could as well count as one. The guests may not move fast enough to reach it.", "log10_at_100_°C": {"r²SCAN": 5.3, "PBEsol": 3.8, "RPBE": 4.2}, "log10_at_400_°C": {"r²SCAN": 2.8, "PBEsol": 2.0, "RPBE": 2.2}}, "atoms_near_r²SCAN's_lowest_pair_Å": "H 0.00 0.00 0.00; S -1.45 1.45 -1.45; Al 1.03 -1.03 -1.08; Al -1.08 -1.03 1.03; Al 1.03 1.08 1.03; Al -3.08 0.94 -3.08; Al -0.94 3.08 -3.08; Al -3.08 3.08 -0.94; Al -0.99 -1.03 -3.02; Al 1.03 0.99 -3.02; Al -3.02 -1.03 -0.99; Al 1.03 3.02 -0.99; Al -3.02 0.99 1.03; Al -0.99 3.02 1.03; Al 0.98 -0.98 2.98; Al 2.98 -0.98 0.98; Al 0.98 -2.98 0.98; Al -1.01 1.01 2.97; Al 2.97 1.01 -1.01; Al -1.01 -2.97 -1.01", "doubts": ["Some of these results are doubtful; see the notes after them."], "notes_on_the_results": {"doubts": ["Alone, S is in effect an interstitial bound to a vacancy, so part of a binding may be to the vacancy."]}, "run_times": ["a reference's energy against its size, by r²SCAN in VASP (1 atoms): 53 s on 32 vCPUs (AMD EPYC).", "a reference's energy against its size, by PBEsol in VASP (1 atoms): 31 s on 32 vCPUs (AMD EPYC).", "a reference's energy against its size, by RPBE in VASP (1 atoms): 35 s on 32 vCPUs (AMD EPYC).", "a relaxation by r²SCAN at the quick settings, in VASP, 14 runs (108 to 109 atoms): 159 to 854 s each on 32 vCPUs (AMD EPYC, Intel Xeon).", "the strained host, for its stiffness, by r²SCAN in VASP, 6 runs (1 atoms): 191 to 357 s each on 32 vCPUs (AMD EPYC).", "tests of the perfect cell for a distortion and a moment, by r²SCAN in VASP (108 atoms): 1,274 s on 32 vCPUs (AMD EPYC).", "a single point by r²SCAN at the final settings, and on a denser mesh with its density held, in VASP, 10 runs (108 to 109 atoms): 681 to 8,162 s each on 32 vCPUs (AMD EPYC, Intel Xeon).", "a search with the learned potential PET-MAD, 9 runs: 30 to 262 s each on 8 vCPUs (AMD EPYC, Intel Xeon).", "a single point by PBEsol at the final settings, in VASP, 6 runs (108 to 109 atoms): 220 to 3,705 s each on 32 vCPUs (AMD EPYC, Intel Xeon).", "a single point by RPBE at the final settings, in VASP, 6 runs (108 to 109 atoms): 311 to 4,364 s each on 32 vCPUs (AMD EPYC, Intel Xeon)."]}